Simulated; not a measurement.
{"formula": "PbGe(PO4)2", "space_group": "C2/c", "property": "spin–orbit splittings at the band edges", "method": {"name": "r²SCAN with spin–orbit coupling", "program": "dft", "known_error": "In our tests on 11 semiconductors with no atom heavier than tellurium, r²SCAN's split-off energies were typically 5% under the measured ones (in Carrier and Wei, arXiv:cond-mat/0403409), while its gaps are usually too narrow, and its spin splittings have had only one test against measurement (Sakano et al., arXiv:1205.3005)."}, "notes": ["The bands, and so the gap, were made self-consistent with spin–orbit coupling, with no atom moved.", "The crystal has an inversion, which with time reversal keeps every level twofold, so no band's spins are split.", "Coordinates of k are in the reciprocal axes of the conventional cell.", "The remaining notes are on the crystal's structure and ground state.", "The gap in r²SCAN is typically 20 to 30% too narrow, by our tests.", "With spin–orbit coupling a gap in r²SCAN is usually too narrow, so it needn't be nearer the real one than the gap without."], "structure": {"cell": {"a": 16.518, "b": 5.065, "c": 7.979, "beta": 115.11}, "sites": [["Pb", "4e", 0, 0.673, 0.25], ["Ge", "4c", 0.25, 0.25, 0], ["P", "8f", 0.1494, 0.2395, 0.2649], ["O", "8f", 0.0554, 0.2852, 0.1173], ["O", "8f", 0.1515, 0.0272, 0.8641], ["O", "8f", 0.1694, 0.4643, 0.4105], ["O", "8f", 0.2234, 0.2309, 0.1996]], "relaxed_in": "r²SCAN", "starting_structure": "a calculated one from the Materials Cloud three-dimensional crystals database, as copied in the data set Massive Atomic Diversity"}, "values": {"r²SCAN_gap_without_the_coupling_eV": 4.89, "r²SCAN_gap_with_the_coupling_eV": 4.44, "valence_top_at": "zone-boundary point k = (1, 0, 0)", "conduction_bottom_at": "zone-boundary point k = (1, 0, 0)", "valence_spin_splitting_meV": 0, "valence_spin_splitting_coefficient_α_eV_Å": 0, "conduction_spin_splitting_meV": 0, "conduction_spin_splitting_coefficient_α_eV_Å": 0}, "ground_state": {"method": "r²SCAN", "program": "dft", "energy_above_hull_meV_per_atom": 0, "magnetic_order": "none"}, "notes_on_the_results": {"notes": ["Without the coupling, neither edge is a threefold level that lies clear of the other bands, so no split-off energy is given."]}, "run_times": {"this_property": ["r²SCAN+SOC single point with band energies (24 atoms, 36 k-points, with a search for the band edges over many further k-points): 22 s on 16 vCPUs (AMD EPYC)."]}}